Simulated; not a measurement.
{"formula": "Na2AuSb", "space_group": "Cmcm", "property": "point defect", "of": {"defect": "Au on Na's site"}, "method": {"name": "r²SCAN+rVV10 supercell at one k-point, searched from several starting structures in PBEsol, corrected for its size, and set against HSE06's band edges", "program": "VASP 6.6.1, with our DFT code for the band edges and the permittivity, and pydefect 0.10.1 for the correction"}, "notes": ["Charges from +2 to −2 were calculated, in a supercell of 48 atoms whose images lie 10.9 Å apart. There, at one mean-value k-point, away from Γ, VASP relaxed 17 defect structures with PBEsol, and then, with r²SCAN+rVV10, the best at each charge that the defect held. A relaxation stops, often at its first step in the second functional, once it is predicted to gain under 4 meV more in the first or 8 meV in the second, and that gain is counted. One that runs out of steps may have up to 50 meV left. The size correction (after Kumagai and Oba) uses a static permittivity of 11 to 29 by axis.", "Where Au has a partly filled d or f shell, its levels are less sure, since r²SCAN misplaces such a shell.", "The remaining notes are on the crystal's structure and ground state.", "Without spin–orbit coupling, a narrow gap in r²SCAN+rVV10 of a compound of Sb, Te, Hg or Tl can be too wide as well as too narrow.", "With spin–orbit coupling a gap in r²SCAN+rVV10 is usually too narrow, so it needn't be nearer the real one than the gap without."], "caution": "Some of these results are doubtful; see the notes after them.", "values": {"host_band_gap_eV": 0.67, "stable_charges": [0], "transition_levels": [], "formation_energy_with_fermi_level_at_valence_band_top_eV": {"+2": 1.48, "+1": 0.94, "0": 0.56, "-1": 1.88}, "formation_energy_with_fermi_level_in_mid_gap_eV": 0.56, "growth_for_these_energies": {"favours_the_defect": "most", "chemical_potentials_from_elements_at_0_K_eV": {"Au": -0.08, "Na": -0.83}, "in_equilibrium_with": ["solid NaAu₂ from the Materials Project", "solid NaAuSb from Alexandria"]}, "opposite_growth": {"chemical_potentials_from_elements_at_0_K_eV": {"Au": -0.26, "Na": -0.47}, "in_equilibrium_with": ["solid Na₃Sb from the Materials Project"], "adds_to_formation_energy_eV": 0.54}}, "structure": {"cell": {"a": 9.181, "b": 7.519, "c": 5.82}, "sites": [["Na", "8g", 0.1784, 0.3365, 0.25], ["Au", "4a", 0, 0, 0], ["Sb", "4c", 0, 0.7019, 0.25]], "relaxed_in": "r²SCAN+rVV10", "starting_structure": "a measured one from the Crystallography Open Database"}, "ground_state": {"method": "r²SCAN+rVV10", "program": "our DFT code", "energy_above_hull_meV_per_atom": 0, "magnetic_order": "none"}, "notes_on_the_results": {"notes": ["Aligned by the mean electrostatic potential, HSE06's valence-band top lies 0.19 eV below r²SCAN+rVV10's, and its conduction-band bottom 0.02 eV below r²SCAN+rVV10's, whose gap is 0.49 eV with the supercell's settings. These values leave out spin–orbit coupling, which narrows the ground state's gap by 0.15 eV. Unless it is said below, a deep level stays put while those edges move, so its depth changes by that edge's shift.", "The defect is neutral at every Fermi level, with no level in the gap. No positive state was found to be stable in the gap (though the crossing (+1/0) lies only 0.38 eV inside the valence band).", "At a charge of 0, it has 2 Sb at 2.71 to 2.80 Å, 5 Na at 3.05 to 3.64 Å and 2 Au at 3.06 Å, where Na had 4 Sb at 3.12 to 3.35 Å, 3 Na at 3.28 to 3.45 Å and 4 Au at 3.35 to 3.51 Å (of which 1 Na is now 3.63 Å away, 2 Au are now 4.31 Å away and 2 Sb are now 3.84 to 3.88 Å away), and lies 1.0 Å off the site.", "With the Fermi level at the valence-band top, the formation energy is 3.29 eV at a charge of −2. By these runs that charge is never stable, and in a larger cell the defect may not keep it.", "At a charge of +2 and +1, where it isn't stable, the last carriers may be the band's own, which only so small a cell holds near the defect. An electron that might trap itself beside it wasn't sought. Only the nearest neighbours are listed, so longer bonds may be left out."], "on_the_method": {"known_error": "This sort of defect wasn't checked systematically, but donors' levels deeper than 0.1 eV were 0.4 eV from measured ones on average, and anion vacancies' 0.6 eV; formation energies were 0.5 eV off for Schottky and Frenkel pairs, nearly all in halides, and a like calculation of neutral oxygen vacancies was 0.8 eV off."}}, "run_times": {"this_property": ["Our DFT code, r²SCAN single point, 2 runs (8 atoms): 9 s (48 k-points) and 17 s (192 k-points) on 4 vCPUs (Intel Xeon).", "Our DFT code, r²SCAN single point with band energies, 2 runs (8 atoms, 120 k-points): 19 s (bands at 64 k-points) and 23 s (bands at 118 k-points) on 4 vCPUs (AMD EPYC).", "Our DFT code, HSE06 single point with band energies (8 atoms, 105 k-points, bands at 7 k-points): 1.9 min on 16 vCPUs (AMD EPYC).", "Our DFT code, r²SCAN single point with band energies (8 atoms, 108 k-points, bands at 4 k-points): 11 s on 4 vCPUs (AMD EPYC).", "Our DFT code, r²SCAN DFPT Γ-point phonons, permittivity and Born charges with their ground state (8 atoms, 192 k-points, 1,200-point k-mesh for the density and further k-points of its own for the field's response): 1.8 min on 16 vCPUs (AMD EPYC).", "pydefect, finite-size charge corrections, 18 runs: 2 to 5 s each on 4 vCPUs, summing to 48 s.", "Its runs, timed or not, include those on the perfect crystal, and any on an element, but not those behind its hull of competing phases."]}}